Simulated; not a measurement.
{"formula": "PuSb4O12", "space_group": "Im-3", "property": "refractive index and optical absorption", "method": {"name": "r²SCAN by independent particles, moved to HSE06's gap, without excitons, local fields, phonons or spin–orbit coupling", "program": "dft", "known_error": "We have no test on magnets, and in our tests on 54 other crystals with direct gaps over 1.2 eV, it missed the refractive index measured below the gap by 3% on average."}, "notes": ["Spin–orbit coupling, which is left out, splits a partly filled f shell, and may change the gap and this spectrum markedly.", "The onsets share the error of HSE06's gap. We have no test on such magnets, and in our tests on four magnetic dioxides of actinides HSE06 missed the measured gap by 0.3 eV on average.", "The remaining notes are on the crystal's structure and ground state.", "A partly filled 5f shell has several states in r²SCAN, and a calculation can end in one that is up to 0.1 eV per atom above the lowest, with another gap and another ranking of the magnetic orders.", "r²SCAN puts the filled 5f levels of plutonium too high and the empty ones too low, so the real gap may be much wider than r²SCAN's, as it was by 1.5 to 2 eV in our tests of three dioxides.", "With spin–orbit coupling a gap in r²SCAN is usually too narrow, so it needn't be nearer the real one than the gap without.", "r²SCAN can choose the wrong magnetic order, or give one to a crystal that really has none."], "caution": "The crystal's structure or ground state is in some doubt; see the notes after the results.", "values": {"refractive_index_at_long_wavelengths": 2.0, "electronic_permittivity": 4.0, "refractive_index_at_589_nm": 2.05, "abbe_number": 25, "onset_of_direct_absorption_at_1_per_μm_eV": 3.78, "onset_above_band_gap_eV": 0.37, "onset_of_direct_absorption_at_10_per_μm_eV": 4.15, "direct_absorption_at_589_nm_per_μm": 0, "efficiency_of_an_ideal_solar_cell_0.5_μm_thick_by_direct_absorption_percent": 0.3}, "structure": {"cell": {"a": 7.606}, "sites": [["Pu", "2a", 0, 0, 0], ["Sb", "8c", 0.25, 0.25, 0.25], ["O", "24g", 0, 0.1865, 0.2735]], "relaxed_in": "r²SCAN", "starting_structure": "a calculated one from the Alexandria database"}, "ground_state": {"method": "r²SCAN", "program": "dft", "energy_above_hull_meV_per_atom": 3, "magnetic_order": "ferromagnetic", "kind_of_order_is_decided_in_this_method": false}, "notes_on_the_results": {"notes": ["Every transition is moved up by 1.29 eV, which makes the least direct gap 3.70 eV, as in HSE06. The band gap in HSE06 is 3.41 eV, and without phonons nothing is absorbed between the two.", "The transition across r²SCAN's least direct gap, at Γ, is weak: its Kane energy 2|p|²/m is 0.23 eV, as a mean over polarisations. That is summed over the 3 transitions within about 0.03 eV of the lowest. The first transition at that point whose mean Kane energy is 1 eV or more lies 0.48 eV higher.", "Up to 11 eV, the mean ε₂, smoothed by 0.1 eV, has peaks of 3.3 at 5.9 eV and 5.8 at 10.4 eV.", "In a magnet one shift for all transitions is crude, and those within an ion's own shell, which colour many such crystals, are missing. With Pu, spin–orbit coupling could lower the edge by anything from almost nothing to about 1.2 eV, and no value from this spectrum is corrected for that. If p, d or f levels of Pu and Sb form a band edge, spin–orbit coupling mixes them, which can brighten a weak or forbidden transition, though not one that parity forbids. r²SCAN misplaces the f levels of Pu, so the transitions from or to them are unreliable.", "The remaining notes are on the crystal's structure and ground state.", "The ground state's moments on plutonium are the spins alone, without the orbital moments that spin–orbit coupling brings. The real moments on plutonium, and their order, may be quite different, or they may vanish.", "The magnetic order is undecided, since the lowest states are too close to rank with confidence."]}, "run_times": {"this_property": ["HSE06 single point, 2 runs (17 atoms, 32 k-points, spin-polarised): 49 to 58 s each on 16 vCPUs.", "PBEsol+U single point, 2 runs (17 atoms, 3×3×3 k-mesh, spin-polarised): 10 to 11 s each on 4 vCPUs (Intel Xeon).", "PBEsol+U search for the lowest filling of the orbitals (17 atoms, 3×3×3 k-mesh, spin-polarised, light settings): 9 s on 4 vCPUs (Intel Xeon).", "r²SCAN single point with independent-particle optics, 2 runs (17 atoms, 6×6×6 k-mesh, spin-polarised): 67 s (1 k-point for the optics, 37 empty bands) and 11 min (61 empty bands, k·p interpolation between the k-points) on 4 vCPUs (Intel Xeon).", "Together these used 78 vCPU-minutes."]}}